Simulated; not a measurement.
{"step": "CH3CH2I* → CH3CHI* + H*", "face": "Ir(111)", "about": "Part of a network of reactions for the thermal atomic layer deposition of Ir on itself. The slab was cut from the crystal at rev-vdW-DF2's lattice (a = 3.859 Å), and is 11.1 Å thick, with its lowest 67% of atoms held. In rev-vdW-DF2's tests of this slab with Cl, CO and an adatom, a finer k-mesh than the energies' moved an energy of adsorption by up to 0.02 eV (1.0%), a wider cell (where the site was the same) by 0.05 eV (2.3%), and more held layers by 0.06 eV (2.9%), where the percentages are of those energies' mean size.", "method": "Plane-wave PAW DFT in our DFT code. rev-vdW-DF2 made the structures and vibrations, from starts that learned potentials proposed, and r²SCAN+rVV10, optB88-vdW and RPBE are single points on those structures. optB88-vdW is close kin to rev-vdW-DF2, so their agreement shows little, and RPBE has no dispersion, so it binds large fragments too weakly. A star marks what is adsorbed. Each fragment is alone in its cell on a clean face, where a film that grows is crowded and rough. Energies are electronic, with no zero-point energy unless they say so. The slab is Ir96, with its lowest 64 atoms held, in a cell of 1.03 nm² by 30 Å, with a dipole correction. Its k-mesh is 2×2 shifted for structures and 3×3 shifted for energies, which are extrapolated from a Gaussian smearing of 0.2 eV. Each energy had a search for lower electronic states. rev-vdW-DF2's also tested for a magnet, and the other methods have spin only where it found one. Wavenumbers are with the slab held still, so by the reduced mass the stretch of a bond to one of its atoms is too low, by up to about half where that atom is much the lighter. Reactants and products are each at their lowest found, and apart, from runs that aren't among those timed here. Free molecules and solids were relaxed in rev-vdW-DF2 too, in cells and meshes of their own, and each method has one cutoff for them and the slab. Atoms count as bonded within 1.22 times the sum of their covalent radii plus 0.1 Å, and hollows of different stacking aren't told apart.", "search": "The learned potential PET-MAD began 18 scans and 40 guesses with the bonds half made, and refined the lowest, which it also tried at 24 other places. Another learned potential climbed from 32 copies of the lowest tops. DFT tried 2 of the lowest paths, and a lower one may exist. Moves between sites and conformers are taken to be faster than the step. One calculator jumped between all these structures, which is the likely cause of any warning on its trajectory's energy.", "known_errors": ["Against 15 barriers of small molecules on Ru, Rh, Ir and NiAl, derived from measurements (three are those of functionals that match molecular beams, one of them RPBE), the mean absolute error was 0.41 eV (46% of the mean size) in rev-vdW-DF2, 0.50 (55%) in r²SCAN+rVV10, 0.35 (39%) in optB88-vdW and 0.16 (18%) in RPBE. On average rev-vdW-DF2 put the 7 from the gas 0.56 eV (77%) too low, the 5 splittings on the surface 0.29 eV (31%) too low and the 3 recombinations 0.28 eV (22%) too high. In rev-vdW-DF2, 29 differences between them of over 0.2 eV (0.87 on average) were 58% off, and 86% had the right sign. So rev-vdW-DF2 missed our pass mark (0.2 eV and 25%, with differences under 50% off and 85% right in sign). RPBE met it. Trends between faces are barely tested. No measured case had a halogen, a precursor or a large ligand, or was on Mo or a silicide.", "A random 162 steps were searched again on PET-MAD alone, about three times as hard and from another seed. In rev-vdW-DF2 its top was over 0.1 eV lower (about 14% of a typical barrier) in 24, and that much higher in 11. Only 10 of the lower ones were converged saddles that lead to the products, and those were at most 0.5 eV lower.", "As a test of the program alone, VASP made r²SCAN+rVV10 single points on the same structures for 1099 steps of smaller fragments without spin. Its barriers differed from our DFT code's by a mean 0.004 eV (0.6% of their mean size), and by at most 0.03."], "outcome": "The top is a saddle that was converged on DFT's forces, with a negative curvature along its mode. DFT relaxations from its two sides gave the structures before and after it. Those could stop at 0.05 eV/Å, so either may be a shelf and no true minimum.", "top_above_the_reactants_eV": {"rev-vdW-DF2": 0.8, "r²SCAN+rVV10": 0.77, "optB88-vdW": 0.83, "RPBE": 0.98, "range": "0.21 eV, 25% of their mean size (0.06 eV without RPBE)"}, "top_above_the_free_molecule_eV": {"rev-vdW-DF2": -0.37, "r²SCAN+rVV10": -0.64, "optB88-vdW": -0.3, "RPBE": 0.83, "range": "1.47 eV, 275% of their mean size (0.34 eV without RPBE)", "signs": "differ, but only by RPBE's"}, "rates": {"about": "By transition-state theory, at kT/h over the highest in free energy of the top and the two sides, with no tunnelling, diffusion or count of equivalent paths. Where two fragments meet, a constant is per site, and is to be multiplied by both coverages. The adsorbate's atoms vibrate harmonically on a rigid slab, with imaginary modes and those under 50 cm⁻¹ raised to that, which understates the entropy of what is loosely bound.", "°C": [200, 300, 400], "forward": {"rev-vdW-DF2_zero_point_change_to_the_top_eV": -0.1, "rev-vdW-DF2_prefactor_over_the_top_at_300_°C_per_s": "1.5e+12", "log10_rate_constant_per_s": {"rev-vdW-DF2": [4.7, 6.0, 7.0], "r²SCAN+rVV10": [5.0, 6.3, 7.2], "optB88-vdW": [4.4, 5.8, 6.7], "RPBE": [2.8, 4.4, 5.6], "range": [2.2, 1.9, 1.6], "range_without_RPBE": [0.6, 0.5, 0.5]}}, "from_the_gas": {"about": "Of an ideal gas that is trapped at every collision, and then either leaves or takes this step, on 15 sites a nm².", "collisions_per_site_and_s_at_10_Pa": [6500.0, 5900.0, 5400.0], "log10_chance_per_collision": {"rev-vdW-DF2": [-0.2, -0.5, -0.9], "r²SCAN+rVV10": [0.0, 0.0, 0.0], "optB88-vdW": [-0.5, -1.0, -1.3], "RPBE": [-12.4, -10.9, -9.8], "range": [12.4, 10.9, 9.8], "range_without_RPBE": [0.5, 1.0, 1.3]}}}, "in_rev-vdW-DF2": {"apart": {"CH3CH2I*": "I to 3 Ir", "H*": "H to 1 Ir"}, "along_the_path": {"before": {"eV_against_the_top_on_the_structures_mesh": -0.8, "parting_C5–H6_Å": 1.1, "bonded": "I to 1 Ir"}, "top": {"eV_against_the_top_on_the_structures_mesh": 0.0, "parting_C5–H6_Å": 1.29, "bonded": "C to 1 Ir; H to 1 Ir; I to 1 Ir"}, "after": {"eV_against_the_top_on_the_structures_mesh": -1.03, "parting_C5–H6_Å": 3.36, "bonded": "C to 1 Ir; H to 3 Ir; I to 1 Ir"}}, "at_the_top": {"bonds_to_the_slab_Å": {"C5–Ir(s)": [2.4], "H6–Ir(s)": [1.7], "I8–Ir(s)": [2.61]}, "own_bonds_Å": {"C1–H2": 1.1, "C1–H3": 1.1, "C1–H4": 1.1, "C1–C5": 1.51, "C5–H6": 1.29, "C5–H7": 1.1, "C5–I8": 2.26}, "bader_charge_e": 0.25, "bader_charges_e": {"C1": 0.03, "H2": 0.01, "H3": 0.04, "H4": 0.03, "C5": -0.23, "H6": 0.05, "H7": 0.07, "I8": 0.24}, "work_function_eV": {"clean": 5.75, "with_it": 4.56}, "d_band_centre_of_the_bonded_atoms_when_clean_eV": -2.13, "largest_move_of_a_slab_atom_Å": 0.13, "wavenumbers_cm-1": "352i 23 66 77 109 129 223 252 388 499 909 955 1008 1053 1152 1200 1354 1409 1420 1803 2921 2976 2986 3006", "structure_Å": "C1 0.00 0.00 3.26; H2 0.16 -0.28 4.31; H3 -0.64 -0.75 2.78; H4 -0.54 0.96 3.23; C5 1.32 0.15 2.53; H6 1.14 1.05 1.63; H7 2.04 0.79 3.07; I8 2.47 -1.79 2.64; Ir(s) 1.26 0.24 0.13; Ir(s) 2.64 -2.14 0.07"}}, "notes": ["CH3CHI* has no energy, as it relaxed to CH3CH* + I*.", "No barrier was sought between the gas and its adsorbed state."], "run_times": ["a search for a fragment's poses with the learned potential PET-MAD (104 atoms): 431 s on 16 vCPUs (AMD EPYC).", "a search for a step's saddles with the learned potential PET-MAD (104 atoms): 2,340 s on 16 vCPUs (AMD EPYC).", "rev-vdW-DF2 search for a saddle and its ends in our DFT code, with the learned potential PET-MAD choosing the steps (104 atoms): 1,643 s on 16 vCPUs (AMD EPYC).", "rev-vdW-DF2 relaxation of a slab in our DFT code (96 atoms): 58 s on 16 vCPUs (AMD EPYC).", "rev-vdW-DF2 single point on a slab in our DFT code, with a search for lower electronic states, 3 runs (96 to 104 atoms): 37 to 749 s each on 16 vCPUs (AMD EPYC).", "r²SCAN+rVV10 single point on a slab in our DFT code, with a search for lower electronic states, 2 runs (96 to 104 atoms): 276 to 484 s each on 16 vCPUs (AMD EPYC).", "optB88-vdW single point on a slab in our DFT code, with a search for lower electronic states, 2 runs (96 to 104 atoms): 70 to 167 s each on 16 vCPUs (AMD EPYC).", "RPBE single point on a slab in our DFT code, with a search for lower electronic states, 2 runs (96 to 104 atoms): 52 to 128 s each on 16 vCPUs (AMD EPYC).", "searches for saddles and their ends with a learned potential, and not DFT (104 atoms): 22 s on one shared H100.", "rev-vdW-DF2 force constants of an adsorbate by finite differences in our DFT code, 2 runs (104 atoms): 913 to 1,276 s each on 16 vCPUs (AMD EPYC)."]}